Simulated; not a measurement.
{"formula": "LaMoO4", "space_group": "Cmcm", "property": "effective masses", "method": {"name": "r²SCAN+U without spin–orbit coupling or phonons, as the bare bands' conductivity masses, averaged over each edge's carriers at 300 K", "program": "The DFT code and BoltzTraP2 26.3.1"}, "notes": ["A carrier's mass is the harmonic mean over directions.", "The distance to the next band is the least at one k-point, among the states within 0.1 eV of the edge.", "The masses are averaged over magnetic domains.", "The moments are held in their order, which a real crystal may have lost at 300 K. Another order, even of nearly the same energy, can halve or double a heavy mass.", "These masses can depend strongly on the U, and with the same U two codes differed by a quarter in one of our tests. Real carriers in such a crystal may hop as small polarons, which are left out.", "The remaining notes are on the crystal's structure and ground state.", "The gap in r²SCAN+U may be too narrow, but a U on Mo or W can also open a gap in a crystal that is really a metal.", "r²SCAN+U can choose the wrong magnetic order, or give one to a crystal that really has none.", "A U can give moments to a compound with one d electron that really has none, as it does the metal SrVO₃, and VO₂, whose ions really pair."], "caution": "Some of these results are doubtful; see the notes after them.", "structure": {"cell": {"a": 3.953, "b": 10.797, "c": 8.573}, "sites": [["La", "4a", 0, 0, 0], ["Mo", "4c", 0, 0.2988, 0.25], ["O", "4c", 0, 0.134, 0.25], ["O", "4c", 0, 0.8479, 0.25], ["O", "8f", 0, 0.3808, 0.0564]], "relaxed_in": "r²SCAN+U (U = 2.7 eV on Mo)", "starting_structure": "a calculated one from the Alexandria database"}, "values": {"electron_mass_mₑ": 2.4, "electron_masses_by_direction_mₑ": {"along a": 0.92, "along b": 9.2, "along c": 22}, "electron_density_of_states_mass_mₑ": 5.1, "effective_density_of_conduction_states_at_300_K_per_cm3": 2.9e+20, "distance_to_the_next_conduction_band_of_its_spin_eV": 0.0, "hole_mass_mₑ": 3.3, "hole_masses_by_direction_mₑ": {"along a": 1.7, "along c": 4.2, "along b": 13}, "hole_density_of_states_mass_mₑ": 4.4, "effective_density_of_valence_states_at_300_K_per_cm3": 2.3e+20, "distance_to_the_next_valence_band_of_its_spin_eV": 0.1}, "ground_state": {"method": "r²SCAN+U", "program": "dft", "energy_above_hull_meV_per_atom": 54, "magnetic_order": "antiferromagnetic"}, "notes_on_the_results": {"notes": ["The magnetic cell is twice as large as the crystal's primitive cell. That folds the bands, so the next band can be the same one, brought from another wavevector.", "The remaining notes are on the crystal's structure and ground state.", "The crystal's relaxation began in space group P2_1/c with 24 atoms in the primitive cell, and ended within 0.03 Å of the higher symmetry of space group Cmcm.", "Another structure of this formula, one from Alexandria in space group C2/c, lies 44 meV per atom below the crystal."], "on_the_method": {"known_error": "We have no test on magnets or on bands as narrow as its holes', whose masses depend strongly on the functional and the U, and whose real carriers often hop as small polarons."}}, "run_times": {"this_property": ["r²SCAN+U single point with band energies, 5 runs (24 atoms, 120 k-points, spin-polarised): from 59 s (bands at 74 k-points) to 2.2 min (bands at 320 k-points) on 16 vCPUs (AMD EPYC), summing to 8.8 min.", "BoltzTraP2, band interpolation and Boltzmann transport (24 atoms, 12 bands, 608 irreducible k-points): 8 s on 4 vCPUs (AMD EPYC).", "Together these used 2.3 vCPU-hours."]}}